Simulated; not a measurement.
{"formula": "BeO", "space_group": "P6_3mc", "property": "the optical frequencies, with the atoms that move in each", "method": {"name": "lattice dynamics at Γ, starting from the crystal as relaxed in AM05", "program": "VASP 6.6.1", "run_in": "AM05", "as_run": ["VASP calculated the vibrations at Γ from displacements in AM05, for the relaxed crystal."], "in_general": "The harmonic frequencies at the zone centre of the primitive cell are calculated in the ground state's own method and magnetic order, for a metal or an insulator. They leave out the longitudinal shift, anharmonicity and the rest of the zone, so they can't show that a crystal is stable. Against 15 or more crystals' measurements, r²SCAN's and HSE06's highest frequency was typically 2 or 3% off, more if soft. Our DFT code gives the force constants, or VASP the forces on displaced atoms, from which our own scripts take them. The scripts impose the crystal's symmetry and the acoustic sum rule, and find the modes."}, "notes": ["VASP calculated the vibrations at Γ from displacements in AM05, for the relaxed crystal."], "values": {"lowest_optical_vibration_at_Γ_in_cm⁻¹": 324, "highest_vibration_at_Γ_without_the_longitudinal_shift_in_cm⁻¹": 866}, "structure": {"cell": {"a": 2.699, "c": 4.381}, "sites": [["Be", "2b", "1/3", "2/3", 0], ["O", "2b", "1/3", "2/3", 0.3778]], "relaxed_in": "AM05", "starting_structure": "a measured one from the Crystallography Open Database"}, "notes_on_the_results": {"notes": ["Optical vibrations at Γ in cm⁻¹, each with the element that has the largest share of its kinetic energy: 324 (×2, 67% O), 682 (64% Be), 688 (×2, 67% Be), 701 (96% O), 725 (×2, 64% Be), 866 (96% Be). In a polar crystal these are the transverse frequencies.", "Each element's frequency in cm⁻¹, if one of its atoms moved in every primitive cell, all in step, with the other atoms held, as a root mean square over sites and directions: Be 634 and O 500. That leaves out the forces between an atom and its own copies, the nearest 2.7 Å away, so an atom that moved alone could be far faster. The root mean square of all the frequencies at Γ, with the three acoustic ones as zero, is 571 cm⁻¹."]}, "run_times": {"this_calculation": ["VASP, AM05 forces in one displaced cell for Γ phonons, 4 runs (4 atoms, 486 k-points): 11 to 16 s each on 16 vCPUs (AMD EPYC), summing to 51 s."]}}